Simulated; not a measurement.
{"material": "amorphous LuPO₄ on 4H-SiC", "family": "amorphous insulators on GaN and silicon carbide", "design": {"channel": "4H-SiC", "host": "Lu", "guest": "P", "share": 0.5, "nitrogen": 0}, "what": "one periodic stack of amorphous LuPO₄ and 4H-SiC(0001), with two interfaces", "formula": "Lu16C120H24O76P16Si120", "method": "Quenched from the melt with the learned potential PET-MAD, and partly relaxed in r²SCAN with the channel's inner planes held. The barriers use this stack's line-up, HSE06 edges for the channel, and dielectric-dependent PBE0 edges for the vibrating glass. The channel is two mirrored halves, whose backs are capped with hydrogen and face each other across a gap.", "check_against_measurements": {"summary": "Barriers for holes were compared with 18 photoemission values from three groups, mostly of simple oxides on GaN. A change of insulator within one group's values was 0.63 eV off, against 1.03 eV for predicting no change, but among the metal oxides alone it was hardly better than predicting no change. Barriers for electrons failed the same check (1.6 eV off, no better than no change), and oxynitrides, the interface's own dipole and the other properties are unchecked.", "properties": {"barrier for holes": {"bar": "missed, with an error in a change of 0.63 eV, where 0.5 was allowed and predicting no change gives 1.03", "least_change_taken_as_resolved": "0.65 eV"}}, "failed": {"barrier for electrons": "an error in a change of 1.63 eV, against a bar of 0.50 and 1.60 for predicting no change"}}, "known_limit": "Against 12 measured cases on GaN and SiC, ten of this method's conduction edges were within about 0.8 eV, as often high as low. MgO's was about 3 eV too low, and that of an oxide of Al and Ti 1.5 eV too high. So a change in the barrier for electrons between insulators was no better than predicting none.", "caveats": ["By our own rule, a cell is partly crystallised if its cations' strongest Bragg peak is over half a perfect crystal's. Glassy ones have 0.15 to 0.4 of it, and some lie between.", "The hybrid's gaps of these glasses can miss those of real films by about 2 eV either way. Silica's is 9.9 eV against a measured 8.9 (Afanas'ev and Stesmans, 2000), and MgO's barriers on GaN are 2.3 eV for holes and 0.1 for electrons, against a measured 1.2 and 2.8 (Supardan and colleagues, 2019)."], "quench_ps": 13.8, "partly_crystallised": false, "strongest_bragg_peak_of_the_cations": 0.233, "barriers_ev": {"electrons": 3.235, "holes": 1.734}, "r2scan_gap_at_one_k_point_ev": 0.0, "largest_force_left_ev_angstrom": 0.118, "structure_from_learned_potential": {"lattice_angstrom": [[9.228, 5.328, 0.0], [-9.228, 5.328, 0.0], [0.0, 0.0, 45.745]], "sites_fractional": [["Si", 0.004, 0.5064, 0.6008], ["Si", 0.1649, 0.8346, 0.5969], ["Si", 1.0, 0.0023, 0.6001], ["Si", 0.1654, 0.3346, 0.6], ["Si", 0.3346, 0.6685, 0.6005], ["Si", 0.3327, 0.1637, 0.5988], ["Si", 0.4989, 0.5022, 0.5999], ["Si", 0.6669, 0.8413, 0.5981], ["Si", 0.4933, 0.9963, 0.5954], ["Si", 0.6723, 0.3329, 0.6], ["Si", 0.8311, 0.668, 0.6008], ["Si", 0.8357, 0.17, 0.5984], ["C", 0.1691, 0.6695, 0.5853], ["C", 0.3305, 0.0009, 0.5828], ["C", 0.1688, 0.1682, 0.586], ["C", 0.3334, 0.5016, 0.5856], ["C", 0.4975, 0.8327, 0.5841], ["C", 0.5024, 0.3334, 0.5873], ["C", 0.6657, 0.6696, 0.586], ["C", 0.836, 0.0049, 0.5845], ["C", 0.665, 0.1651, 0.5853], ["C", 0.8338, 0.5018, 0.5863], ["C", 0.9976, 0.8332, 0.5854], ["C", 0.9999, 0.3372, 0.5853], ["Si", 0.167, 0.6666, 0.5442], ["Si", 0.3323, 0.0001, 0.5427], ["Si", 0.1669, 0.1669, 0.5445], ["Si", 0.3334, 0.5005, 0.5445], ["Si", 0.4991, 0.8324, 0.5435], ["Si", 0.5005, 0.3335, 0.5447], ["Si", 0.6664, 0.667, 0.5446], ["Si", 0.8343, 0.0012, 0.5439], ["Si", 0.6668, 0.1668, 0.5438], ["Si", 0.8336, 0.5004, 0.5447], ["Si", 0.999, 0.8329, 0.5443], ["Si", 0.0002, 0.3342, 0.5443], ["C", 0.1667, 0.5, 0.5304], ["C", 0.3333, 0.8333, 0.5304], ["C", 0.1667, 1.0, 0.5304], ["C", 0.3333, 0.3333, 0.5304], ["C", 0.5, 0.6667, 0.5304], ["C", 0.5, 0.1667, 0.5304], ["C", 0.6667, 0.5, 0.5304], ["C", 0.8333, 0.8333, 0.5304], ["C", 0.6667, 1.0, 0.5304], ["C", 0.8333, 0.3333, 0.5304], ["C", 0.0, 0.6667, 0.5304], ["C", 0.0, 0.1667, 0.5304], ["Si", 0.1667, 0.5, 0.489], ["Si", 0.3333, 0.8333, 0.489], ["Si", 0.1667, 1.0, 0.489], ["Si", 0.3333, 0.3333, 0.489], ["Si", 0.5, 0.6667, 0.489], ["Si", 0.5, 0.1667, 0.489], ["Si", 0.6667, 0.5, 0.489], ["Si", 0.8333, 0.8333, 0.489], ["Si", 0.6667, 1.0, 0.489], ["Si", 0.8333, 0.3333, 0.489], ["Si", 0.0, 0.6667, 0.489], ["Si", 0.0, 0.1667, 0.489], ["C", 0.1667, 0.6667, 0.4752], ["C", 0.3333, 0.0, 0.4752], ["C", 0.1667, 0.1667, 0.4752], ["C", 0.3333, 0.5, 0.4752], ["C", 0.5, 0.8333, 0.4752], ["C", 0.5, 0.3333, 0.4752], ["C", 0.6667, 0.6667, 0.4752], ["C", 0.8333, 0.0, 0.4752], ["C", 0.6667, 0.1667, 0.4752], ["C", 0.8333, 0.5, 0.4752], ["C", 0.0, 0.8333, 0.4752], ["C", 0.0, 0.3333, 0.4752], ["Si", 0.1667, 0.6667, 0.4339], ["Si", 0.3333, 0.0, 0.4339], ["Si", 0.1667, 0.1667, 0.4339], ["Si", 0.3333, 0.5, 0.4339], ["Si", 0.5, 0.8333, 0.4339], ["Si", 0.5, 0.3333, 0.4339], ["Si", 0.6667, 0.6667, 0.4339], ["Si", 0.8333, 0.0, 0.4339], ["Si", 0.6667, 0.1667, 0.4339], ["Si", 0.8333, 0.5, 0.4339], ["Si", 0.0, 0.8333, 0.4339], ["Si", 0.0, 0.3333, 0.4339], ["C", 1.0, 0.5, 0.4203], ["C", 0.1667, 0.8333, 0.4203], ["C", 0.0, 0.0, 0.4203], ["C", 0.1667, 0.3333, 0.4203], ["C", 0.3333, 0.6667, 0.4203], ["C", 0.3333, 0.1667, 0.4203], ["C", 0.5, 0.5, 0.4203], ["C", 0.6667, 0.8333, 0.4203], ["C", 0.5, 1.0, 0.4203], ["C", 0.6667, 0.3333, 0.4203], ["C", 0.8333, 0.6667, 0.4203], ["C", 0.8333, 0.1667, 0.4203], ["Si", 1.0, 0.5, 0.3789], ["Si", 0.1667, 0.8333, 0.3789], ["Si", 0.0, 0.0, 0.3789], ["Si", 0.1667, 0.3333, 0.3789], ["Si", 0.3333, 0.6667, 0.3789], ["Si", 0.3333, 0.1667, 0.3789], ["Si", 0.5, 0.5, 0.3789], ["Si", 0.6667, 0.8333, 0.3789], ["Si", 0.5, 1.0, 0.3789], ["Si", 0.6667, 0.3333, 0.3789], ["Si", 0.8333, 0.6667, 0.3789], ["Si", 0.8333, 0.1667, 0.3789], ["C", 0.1667, 0.6667, 0.3651], ["C", 0.3333, 0.0, 0.3651], ["C", 0.1667, 0.1667, 0.3651], ["C", 0.3333, 0.5, 0.3651], ["C", 0.5, 0.8333, 0.3651], ["C", 0.5, 0.3333, 0.3651], ["C", 0.6667, 0.6667, 0.3651], ["C", 0.8333, 0.0, 0.3651], ["C", 0.6667, 0.1667, 0.3651], ["C", 0.8333, 0.5, 0.3651], ["C", 0.0, 0.8333, 0.3651], ["C", 0.0, 0.3333, 0.3651], ["H", 0.1667, 0.6667, 0.3417], ["H", 0.3333, 0.0, 0.3417], ["H", 0.1667, 0.1667, 0.3417], ["H", 0.3333, 0.5, 0.3417], ["H", 0.5, 0.8333, 0.3417], ["H", 0.5, 0.3333, 0.3417], ["H", 0.6667, 0.6667, 0.3417], ["H", 0.8333, 0.0, 0.3417], ["H", 0.6667, 0.1667, 0.3417], ["H", 0.8333, 0.5, 0.3417], ["H", 0.0, 0.8333, 0.3417], ["H", 0.0, 0.3333, 0.3417], ["Si", 0.9977, 0.5017, 0.999], ["Si", 0.1622, 0.8336, 0.9994], ["Si", 0.9974, 0.0001, 0.9975], ["Si", 0.1607, 0.3328, 0.9978], ["Si", 0.3353, 0.6703, 0.0012], ["Si", 0.3323, 0.1708, 0.9989], ["Si", 0.5041, 0.5046, 0.0005], ["Si", 0.6711, 0.8328, 0.0041], ["Si", 0.4955, 0.9981, 0.0009], ["Si", 0.6629, 0.3279, 0.999], ["Si", 0.8323, 0.6647, 0.0025], ["Si", 0.8276, 0.1619, 0.9979], ["C", 0.1667, 0.6674, 0.0136], ["C", 0.331, 0.0019, 0.0134], ["C", 0.164, 0.1673, 0.0127], ["C", 0.333, 0.5002, 0.0122], ["C", 0.502, 0.8348, 0.0146], ["C", 0.4996, 0.336, 0.0133], ["C", 0.6664, 0.6649, 0.0163], ["C", 0.8345, 0.0018, 0.0141], ["C", 0.6634, 0.1627, 0.0137], ["C", 0.8304, 0.4973, 0.0138], ["C", 0.9969, 0.8341, 0.0138], ["C", 0.9951, 0.3322, 0.0126], ["Si", 0.1664, 0.6665, 0.0548], ["Si", 0.3328, 0.0007, 0.0547], ["Si", 0.1658, 0.1666, 0.0541], ["Si", 0.3328, 0.4993, 0.0545], ["Si", 0.5003, 0.8341, 0.0557], ["Si", 0.4999, 0.3338, 0.0547], ["Si", 0.6666, 0.6658, 0.0565], ["Si", 0.8346, 0.0014, 0.0551], ["Si", 0.6664, 0.166, 0.0548], ["Si", 0.8329, 0.4991, 0.055], ["Si", 0.9997, 0.8342, 0.0549], ["Si", 0.9988, 0.3328, 0.0541], ["C", 0.1667, 0.5, 0.0687], ["C", 0.3333, 0.8333, 0.0687], ["C", 0.1667, 1.0, 0.0687], ["C", 0.3333, 0.3333, 0.0687], ["C", 0.5, 0.6667, 0.0687], ["C", 0.5, 0.1667, 0.0687], ["C", 0.6667, 0.5, 0.0687], ["C", 0.8333, 0.8333, 0.0687], ["C", 0.6667, 1.0, 0.0687], ["C", 0.8333, 0.3333, 0.0687], ["C", 0.0, 0.6667, 0.0687], ["C", 0.0, 0.1667, 0.0687], ["Si", 0.1667, 0.5, 0.1101], ["Si", 0.3333, 0.8333, 0.1101], ["Si", 0.1667, 1.0, 0.1101], ["Si", 0.3333, 0.3333, 0.1101], ["Si", 0.5, 0.6667, 0.1101], ["Si", 0.5, 0.1667, 0.1101], ["Si", 0.6667, 0.5, 0.1101], ["Si", 0.8333, 0.8333, 0.1101], ["Si", 0.6667, 1.0, 0.1101], ["Si", 0.8333, 0.3333, 0.1101], ["Si", 0.0, 0.6667, 0.1101], ["Si", 0.0, 0.1667, 0.1101], ["C", 0.1667, 0.6667, 0.1239], ["C", 0.3333, 0.0, 0.1239], ["C", 0.1667, 0.1667, 0.1239], ["C", 0.3333, 0.5, 0.1239], ["C", 0.5, 0.8333, 0.1239], ["C", 0.5, 0.3333, 0.1239], ["C", 0.6667, 0.6667, 0.1239], ["C", 0.8333, 0.0, 0.1239], ["C", 0.6667, 0.1667, 0.1239], ["C", 0.8333, 0.5, 0.1239], ["C", 0.0, 0.8333, 0.1239], ["C", 0.0, 0.3333, 0.1239], ["Si", 0.1667, 0.6667, 0.1651], ["Si", 0.3333, 0.0, 0.1651], ["Si", 0.1667, 0.1667, 0.1651], ["Si", 0.3333, 0.5, 0.1651], ["Si", 0.5, 0.8333, 0.1651], ["Si", 0.5, 0.3333, 0.1651], ["Si", 0.6667, 0.6667, 0.1651], ["Si", 0.8333, 0.0, 0.1651], ["Si", 0.6667, 0.1667, 0.1651], ["Si", 0.8333, 0.5, 0.1651], ["Si", 0.0, 0.8333, 0.1651], ["Si", 0.0, 0.3333, 0.1651], ["C", 1.0, 0.5, 0.1788], ["C", 0.1667, 0.8333, 0.1788], ["C", 0.0, 0.0, 0.1788], ["C", 0.1667, 0.3333, 0.1788], ["C", 0.3333, 0.6667, 0.1788], ["C", 0.3333, 0.1667, 0.1788], ["C", 0.5, 0.5, 0.1788], ["C", 0.6667, 0.8333, 0.1788], ["C", 0.5, 1.0, 0.1788], ["C", 0.6667, 0.3333, 0.1788], ["C", 0.8333, 0.6667, 0.1788], ["C", 0.8333, 0.1667, 0.1788], ["Si", 1.0, 0.5, 0.2202], ["Si", 0.1667, 0.8333, 0.2202], ["Si", 0.0, 0.0, 0.2202], ["Si", 0.1667, 0.3333, 0.2202], ["Si", 0.3333, 0.6667, 0.2202], ["Si", 0.3333, 0.1667, 0.2202], ["Si", 0.5, 0.5, 0.2202], ["Si", 0.6667, 0.8333, 0.2202], ["Si", 0.5, 1.0, 0.2202], ["Si", 0.6667, 0.3333, 0.2202], ["Si", 0.8333, 0.6667, 0.2202], ["Si", 0.8333, 0.1667, 0.2202], ["C", 0.1667, 0.6667, 0.2339], ["C", 0.3333, 0.0, 0.2339], ["C", 0.1667, 0.1667, 0.2339], ["C", 0.3333, 0.5, 0.2339], ["C", 0.5, 0.8333, 0.2339], ["C", 0.5, 0.3333, 0.2339], ["C", 0.6667, 0.6667, 0.2339], ["C", 0.8333, 0.0, 0.2339], ["C", 0.6667, 0.1667, 0.2339], ["C", 0.8333, 0.5, 0.2339], ["C", 0.0, 0.8333, 0.2339], ["C", 0.0, 0.3333, 0.2339], ["H", 0.1667, 0.6667, 0.2573], ["H", 0.3333, 0.0, 0.2573], ["H", 0.1667, 0.1667, 0.2573], ["H", 0.3333, 0.5, 0.2573], ["H", 0.5, 0.8333, 0.2573], ["H", 0.5, 0.3333, 0.2573], ["H", 0.6667, 0.6667, 0.2573], ["H", 0.8333, 0.0, 0.2573], ["H", 0.6667, 0.1667, 0.2573], ["H", 0.8333, 0.5, 0.2573], ["H", 0.0, 0.8333, 0.2573], ["H", 0.0, 0.3333, 0.2573], ["O", 0.7239, 0.0347, 0.8847], ["O", 0.0369, 0.1401, 0.8314], ["P", 0.7558, 0.238, 0.6568], ["O", 0.211, 0.1292, 0.7939], ["P", 0.7357, 0.4469, 0.8348], ["O", 0.6214, 0.3507, 0.8133], ["O", 0.472, 0.9729, 0.9642], ["O", 0.3394, 0.9651, 0.6783], ["O", 0.9519, 0.0473, 0.781], ["O", 0.0218, 0.9022, 0.8129], ["O", 0.5546, 0.8541, 0.928], ["P", 0.1728, 0.6291, 0.8112], ["O", 0.6813, 0.9415, 0.7898], ["O", 0.3912, 0.0161, 0.7981], ["P", 0.5835, 0.0272, 0.8749], ["O", 0.7783, 0.7536, 0.7317], ["O", 0.1852, 0.8594, 0.6331], ["O", 0.0316, 0.9351, 0.8769], ["O", 0.4924, 0.4893, 0.6352], ["Lu", 0.5065, 0.9281, 0.8158], ["O", 0.4709, 0.8698, 0.8636], ["O", 0.0183, 0.5256, 0.6357], ["Lu", 0.9946, 0.7427, 0.8472], ["O", 0.2493, 0.0483, 0.9122], ["O", 0.1067, 0.4702, 0.8045], ["O", 0.1584, 0.3386, 0.6344], ["Lu", 0.1786, 0.4978, 0.6633], ["O", 0.871, 0.604, 0.8937], ["O", 0.8246, 0.6684, 0.636], ["Lu", 0.793, 0.9805, 0.9262], ["O", 0.1629, 0.6576, 0.8441], ["Lu", 0.984, 0.3124, 0.8369], ["P", 0.0568, 0.0585, 0.807], ["Lu", 0.671, 0.8683, 0.7339], ["O", 0.8511, 0.2052, 0.7995], ["O", 0.9909, 0.5107, 0.9639], ["P", 0.8194, 0.0813, 0.7797], ["O", 0.7911, 0.345, 0.9069], ["P", 0.6844, 0.678, 0.9521], ["O", 0.9371, 0.7792, 0.6891], ["P", 0.2953, 0.7163, 0.7241], ["O", 0.2858, 0.0353, 0.8574], ["P", 0.3252, 0.9865, 0.6472], ["O", 0.1556, 0.8069, 0.8858], ["O", 0.8699, 0.4321, 0.8384], ["Lu", 0.8347, 0.5438, 0.6746], ["O", 0.5201, 0.0778, 0.8988], ["O", 0.3371, 0.1304, 0.6351], ["O", 0.1519, 0.3359, 0.9626], ["P", 0.3173, 0.4086, 0.8721], ["Lu", 0.0593, 0.6885, 0.9288], ["Lu", 0.2839, 0.663, 0.8828], ["O", 0.2794, 0.8201, 0.7436], ["O", 0.5209, 0.6772, 0.7621], ["Lu", 0.1611, 0.1762, 0.9332], ["O", 0.7335, 0.947, 0.6915], ["O", 0.1064, 0.5379, 0.9105], ["O", 0.7194, 0.7303, 0.9218], ["P", 0.1858, 0.9669, 0.8836], ["O", 0.3636, 0.6971, 0.9655], ["O", 0.6323, 0.1157, 0.6717], ["P", 0.5089, 0.5234, 0.6696], ["O", 0.2994, 0.3228, 0.9003], ["O", 0.8159, 0.1451, 0.9626], ["O", 0.6051, 0.4654, 0.6805], ["O", 0.617, 0.4304, 0.9163], ["O", 0.811, 0.6607, 0.9657], ["Lu", 0.1894, 0.9041, 0.7745], ["O", 0.6668, 0.8692, 0.6324], ["O", 0.3627, 0.3475, 0.8467], ["O", 0.0939, 0.7034, 0.7978], ["O", 0.2668, 0.5793, 0.7445], ["Lu", 0.5356, 0.8763, 0.6689], ["O", 0.4543, 0.7913, 0.7133], ["O", 0.0378, 0.8488, 0.7408], ["O", 0.5911, 0.6876, 0.6732], ["Lu", 0.4985, 0.2095, 0.9307], ["O", 0.4567, 0.9793, 0.6311], ["Lu", 0.8272, 0.8624, 0.6634], ["O", 0.357, 0.4632, 0.6815], ["O", 0.9919, 0.0003, 0.6346], ["O", 0.6585, 0.3982, 0.8663], ["O", 0.1478, 0.8276, 0.965], ["O", 0.1946, 0.6459, 0.6985], ["P", 0.9096, 0.7407, 0.7228], ["O", 0.3062, 0.8018, 0.9237], ["O", 0.4205, 0.5709, 0.8776], ["O", 0.6888, 0.8133, 0.9684], ["P", 0.7413, 0.4502, 0.897], ["O", 0.3352, 0.7067, 0.802], ["O", 0.3377, 0.1851, 0.9635], ["P", 0.369, 0.5638, 0.7689], ["O", 0.7838, 0.6063, 0.8315], ["O", 0.5404, 0.5442, 0.9637], ["Lu", 0.9685, 0.343, 0.9318], ["O", 0.6969, 0.3242, 0.6362], ["O", 0.8307, 0.1832, 0.6345], ["Lu", 0.4034, 0.1927, 0.825], ["O", 0.9809, 0.168, 0.9138], ["O", 0.34, 0.6735, 0.6361], ["O", 0.6491, 0.3024, 0.9648], ["O", 0.8649, 0.3524, 0.677], ["O", 0.1715, 0.4056, 0.8647], ["O", 0.8011, 0.0937, 0.7475], ["P", 0.4258, 0.8326, 0.9445], ["O", 0.8772, 0.5841, 0.7218], ["O", 0.99, 0.0024, 0.9623], ["O", 0.6066, 0.1133, 0.846]]}, "structure_after_r2scan": {"lattice_angstrom": [[9.228, 5.328, 0.0], [-9.228, 5.328, 0.0], [0.0, 0.0, 45.745]], "sites_fractional": [["Si", 0.0051, 0.5065, 0.601], ["Si", 0.1664, 0.8344, 0.597], ["Si", 0.0002, 0.0012, 0.6004], ["Si", 0.1664, 0.3332, 0.6001], ["Si", 0.3363, 0.6679, 0.6007], ["Si", 0.3337, 0.1629, 0.5992], ["Si", 0.5007, 0.5022, 0.6], ["Si", 0.6687, 0.8398, 0.5988], ["Si", 0.4945, 0.9957, 0.5955], ["Si", 0.6732, 0.3321, 0.6001], ["Si", 0.8316, 0.6677, 0.6007], ["Si", 0.8358, 0.1684, 0.5983], ["C", 0.1697, 0.6686, 0.5855], ["C", 0.3315, 0.0003, 0.5829], ["C", 0.1688, 0.1663, 0.5862], ["C", 0.3338, 0.5, 0.5858], ["C", 0.4991, 0.8319, 0.5845], ["C", 0.5029, 0.3327, 0.5877], ["C", 0.6659, 0.6684, 0.5858], ["C", 0.836, 0.0034, 0.5847], ["C", 0.6653, 0.1642, 0.5853], ["C", 0.8343, 0.5007, 0.5863], ["C", 0.9982, 0.832, 0.5855], ["C", 0.9999, 0.336, 0.5855], ["Si", 0.1675, 0.6668, 0.5444], ["Si", 0.3327, 0.0003, 0.5429], ["Si", 0.1673, 0.1668, 0.5447], ["Si", 0.3337, 0.5006, 0.5447], ["Si", 0.4997, 0.8323, 0.5438], ["Si", 0.5008, 0.3334, 0.545], ["Si", 0.6668, 0.6673, 0.5446], ["Si", 0.8345, 0.0011, 0.5441], ["Si", 0.667, 0.1667, 0.5439], ["Si", 0.834, 0.5005, 0.5448], ["Si", 0.9994, 0.8332, 0.5444], ["Si", 0.0005, 0.3344, 0.5445], ["C", 0.1667, 0.5, 0.5304], ["C", 0.3333, 0.8333, 0.5304], ["C", 0.1667, 1.0, 0.5304], ["C", 0.3333, 0.3333, 0.5304], ["C", 0.5, 0.6667, 0.5304], ["C", 0.5, 0.1667, 0.5304], ["C", 0.6667, 0.5, 0.5304], ["C", 0.8333, 0.8333, 0.5304], ["C", 0.6667, 1.0, 0.5304], ["C", 0.8333, 0.3333, 0.5304], ["C", 0.0, 0.6667, 0.5304], ["C", 0.0, 0.1667, 0.5304], ["Si", 0.1667, 0.5, 0.489], ["Si", 0.3333, 0.8333, 0.489], ["Si", 0.1667, 1.0, 0.489], ["Si", 0.3333, 0.3333, 0.489], ["Si", 0.5, 0.6667, 0.489], ["Si", 0.5, 0.1667, 0.489], ["Si", 0.6667, 0.5, 0.489], ["Si", 0.8333, 0.8333, 0.489], ["Si", 0.6667, 1.0, 0.489], ["Si", 0.8333, 0.3333, 0.489], ["Si", 0.0, 0.6667, 0.489], ["Si", 0.0, 0.1667, 0.489], ["C", 0.1667, 0.6667, 0.4752], ["C", 0.3333, 0.0, 0.4752], ["C", 0.1667, 0.1667, 0.4752], ["C", 0.3333, 0.5, 0.4752], ["C", 0.5, 0.8333, 0.4752], ["C", 0.5, 0.3333, 0.4752], ["C", 0.6667, 0.6667, 0.4752], ["C", 0.8333, 0.0, 0.4752], ["C", 0.6667, 0.1667, 0.4752], ["C", 0.8333, 0.5, 0.4752], ["C", 0.0, 0.8333, 0.4752], ["C", 0.0, 0.3333, 0.4752], ["Si", 0.1667, 0.6667, 0.4339], ["Si", 0.3333, 0.0, 0.4339], ["Si", 0.1667, 0.1667, 0.4339], ["Si", 0.3333, 0.5, 0.4339], ["Si", 0.5, 0.8333, 0.4339], ["Si", 0.5, 0.3333, 0.4339], ["Si", 0.6667, 0.6667, 0.4339], ["Si", 0.8333, 0.0, 0.4339], ["Si", 0.6667, 0.1667, 0.4339], ["Si", 0.8333, 0.5, 0.4339], ["Si", 0.0, 0.8333, 0.4339], ["Si", 0.0, 0.3333, 0.4339], ["C", 1.0, 0.5, 0.4203], ["C", 0.1667, 0.8333, 0.4203], ["C", 0.0, 0.0, 0.4203], ["C", 0.1667, 0.3333, 0.4203], ["C", 0.3333, 0.6667, 0.4203], ["C", 0.3333, 0.1667, 0.4203], ["C", 0.5, 0.5, 0.4203], ["C", 0.6667, 0.8333, 0.4203], ["C", 0.5, 1.0, 0.4203], ["C", 0.6667, 0.3333, 0.4203], ["C", 0.8333, 0.6667, 0.4203], ["C", 0.8333, 0.1667, 0.4203], ["Si", 1.0, 0.5, 0.3789], ["Si", 0.1667, 0.8333, 0.3789], ["Si", 0.0, 0.0, 0.3789], ["Si", 0.1667, 0.3333, 0.3789], ["Si", 0.3333, 0.6667, 0.3789], ["Si", 0.3333, 0.1667, 0.3789], ["Si", 0.5, 0.5, 0.3789], ["Si", 0.6667, 0.8333, 0.3789], ["Si", 0.5, 1.0, 0.3789], ["Si", 0.6667, 0.3333, 0.3789], ["Si", 0.8333, 0.6667, 0.3789], ["Si", 0.8333, 0.1667, 0.3789], ["C", 0.1667, 0.6667, 0.3651], ["C", 0.3333, 0.0, 0.3651], ["C", 0.1667, 0.1667, 0.3651], ["C", 0.3333, 0.5, 0.3651], ["C", 0.5, 0.8333, 0.3651], ["C", 0.5, 0.3333, 0.3651], ["C", 0.6667, 0.6667, 0.3651], ["C", 0.8333, 0.0, 0.3651], ["C", 0.6667, 0.1667, 0.3651], ["C", 0.8333, 0.5, 0.3651], ["C", 0.0, 0.8333, 0.3651], ["C", 0.0, 0.3333, 0.3651], ["H", 0.1667, 0.6667, 0.3417], ["H", 0.3333, 0.0, 0.3417], ["H", 0.1667, 0.1667, 0.3417], ["H", 0.3333, 0.5, 0.3417], ["H", 0.5, 0.8333, 0.3417], ["H", 0.5, 0.3333, 0.3417], ["H", 0.6667, 0.6667, 0.3417], ["H", 0.8333, 0.0, 0.3417], ["H", 0.6667, 0.1667, 0.3417], ["H", 0.8333, 0.5, 0.3417], ["H", 0.0, 0.8333, 0.3417], ["H", 0.0, 0.3333, 0.3417], ["Si", 0.9991, 0.5019, 0.9983], ["Si", 0.1623, 0.832, 0.9996], ["Si", 0.9974, 0.9985, 0.9985], ["Si", 0.1633, 0.3316, 0.9974], ["Si", 0.3347, 0.6701, 0.001], ["Si", 0.3336, 0.1682, 0.9985], ["Si", 0.5051, 0.5044, 0.9999], ["Si", 0.6704, 0.832, 0.0041], ["Si", 0.4971, 0.9973, 0.001], ["Si", 0.664, 0.3291, 0.9985], ["Si", 0.8335, 0.665, 0.0024], ["Si", 0.8295, 0.1628, 0.9977], ["C", 0.1664, 0.6656, 0.0138], ["C", 0.3315, 1.0, 0.0133], ["C", 0.1652, 0.1659, 0.0127], ["C", 0.3335, 0.4999, 0.0117], ["C", 0.5018, 0.8334, 0.0147], ["C", 0.4991, 0.335, 0.013], ["C", 0.6667, 0.6643, 0.0161], ["C", 0.8336, 0.001, 0.0143], ["C", 0.6641, 0.1632, 0.0134], ["C", 0.8311, 0.4969, 0.0135], ["C", 0.9972, 0.8329, 0.0144], ["C", 0.9969, 0.3319, 0.0123], ["Si", 0.1664, 0.6664, 0.0548], ["Si", 0.333, 0.0005, 0.0546], ["Si", 0.1664, 0.1666, 0.0541], ["Si", 0.3332, 0.4995, 0.0542], ["Si", 0.5004, 0.8339, 0.0556], ["Si", 0.5001, 0.334, 0.0544], ["Si", 0.6667, 0.6657, 0.0562], ["Si", 0.8345, 0.0014, 0.0551], ["Si", 0.6668, 0.1664, 0.0546], ["Si", 0.8332, 0.4992, 0.0547], ["Si", 1.0, 0.834, 0.0551], ["Si", 0.9994, 0.3331, 0.0539], ["C", 0.1667, 0.5, 0.0687], ["C", 0.3333, 0.8333, 0.0687], ["C", 0.1667, 1.0, 0.0687], ["C", 0.3333, 0.3333, 0.0687], ["C", 0.5, 0.6667, 0.0687], ["C", 0.5, 0.1667, 0.0687], ["C", 0.6667, 0.5, 0.0687], ["C", 0.8333, 0.8333, 0.0687], ["C", 0.6667, 1.0, 0.0687], ["C", 0.8333, 0.3333, 0.0687], ["C", 0.0, 0.6667, 0.0687], ["C", 0.0, 0.1667, 0.0687], ["Si", 0.1667, 0.5, 0.1101], ["Si", 0.3333, 0.8333, 0.1101], ["Si", 0.1667, 1.0, 0.1101], ["Si", 0.3333, 0.3333, 0.1101], ["Si", 0.5, 0.6667, 0.1101], ["Si", 0.5, 0.1667, 0.1101], ["Si", 0.6667, 0.5, 0.1101], ["Si", 0.8333, 0.8333, 0.1101], ["Si", 0.6667, 1.0, 0.1101], ["Si", 0.8333, 0.3333, 0.1101], ["Si", 0.0, 0.6667, 0.1101], ["Si", 0.0, 0.1667, 0.1101], ["C", 0.1667, 0.6667, 0.1239], ["C", 0.3333, 0.0, 0.1239], ["C", 0.1667, 0.1667, 0.1239], ["C", 0.3333, 0.5, 0.1239], ["C", 0.5, 0.8333, 0.1239], ["C", 0.5, 0.3333, 0.1239], ["C", 0.6667, 0.6667, 0.1239], ["C", 0.8333, 0.0, 0.1239], ["C", 0.6667, 0.1667, 0.1239], ["C", 0.8333, 0.5, 0.1239], ["C", 0.0, 0.8333, 0.1239], ["C", 0.0, 0.3333, 0.1239], ["Si", 0.1667, 0.6667, 0.1651], ["Si", 0.3333, 0.0, 0.1651], ["Si", 0.1667, 0.1667, 0.1651], ["Si", 0.3333, 0.5, 0.1651], ["Si", 0.5, 0.8333, 0.1651], ["Si", 0.5, 0.3333, 0.1651], ["Si", 0.6667, 0.6667, 0.1651], ["Si", 0.8333, 0.0, 0.1651], ["Si", 0.6667, 0.1667, 0.1651], ["Si", 0.8333, 0.5, 0.1651], ["Si", 0.0, 0.8333, 0.1651], ["Si", 0.0, 0.3333, 0.1651], ["C", 1.0, 0.5, 0.1788], ["C", 0.1667, 0.8333, 0.1788], ["C", 0.0, 0.0, 0.1788], ["C", 0.1667, 0.3333, 0.1788], ["C", 0.3333, 0.6667, 0.1788], ["C", 0.3333, 0.1667, 0.1788], ["C", 0.5, 0.5, 0.1788], ["C", 0.6667, 0.8333, 0.1788], ["C", 0.5, 1.0, 0.1788], ["C", 0.6667, 0.3333, 0.1788], ["C", 0.8333, 0.6667, 0.1788], ["C", 0.8333, 0.1667, 0.1788], ["Si", 1.0, 0.5, 0.2202], ["Si", 0.1667, 0.8333, 0.2202], ["Si", 0.0, 0.0, 0.2202], ["Si", 0.1667, 0.3333, 0.2202], ["Si", 0.3333, 0.6667, 0.2202], ["Si", 0.3333, 0.1667, 0.2202], ["Si", 0.5, 0.5, 0.2202], ["Si", 0.6667, 0.8333, 0.2202], ["Si", 0.5, 1.0, 0.2202], ["Si", 0.6667, 0.3333, 0.2202], ["Si", 0.8333, 0.6667, 0.2202], ["Si", 0.8333, 0.1667, 0.2202], ["C", 0.1667, 0.6667, 0.2339], ["C", 0.3333, 0.0, 0.2339], ["C", 0.1667, 0.1667, 0.2339], ["C", 0.3333, 0.5, 0.2339], ["C", 0.5, 0.8333, 0.2339], ["C", 0.5, 0.3333, 0.2339], ["C", 0.6667, 0.6667, 0.2339], ["C", 0.8333, 0.0, 0.2339], ["C", 0.6667, 0.1667, 0.2339], ["C", 0.8333, 0.5, 0.2339], ["C", 0.0, 0.8333, 0.2339], ["C", 0.0, 0.3333, 0.2339], ["H", 0.1667, 0.6667, 0.2573], ["H", 0.3333, 0.0, 0.2573], ["H", 0.1667, 0.1667, 0.2573], ["H", 0.3333, 0.5, 0.2573], ["H", 0.5, 0.8333, 0.2573], ["H", 0.5, 0.3333, 0.2573], ["H", 0.6667, 0.6667, 0.2573], ["H", 0.8333, 0.0, 0.2573], ["H", 0.6667, 0.1667, 0.2573], ["H", 0.8333, 0.5, 0.2573], ["H", 0.0, 0.8333, 0.2573], ["H", 0.0, 0.3333, 0.2573], ["O", 0.7255, 0.0448, 0.8868], ["O", 0.0582, 0.1244, 0.8302], ["P", 0.7573, 0.2338, 0.6569], ["O", 0.2336, 0.1144, 0.7937], ["P", 0.7514, 0.429, 0.8308], ["O", 0.637, 0.3236, 0.8105], ["O", 0.4813, 0.9725, 0.9645], ["O", 0.3407, 0.9609, 0.6785], ["O", 0.9752, 0.0439, 0.7795], ["O", 0.0355, 0.8828, 0.8082], ["O", 0.5449, 0.8399, 0.9268], ["P", 0.2204, 0.6112, 0.8138], ["O", 0.7021, 0.933, 0.7867], ["O", 0.4077, 0.9969, 0.7996], ["P", 0.5831, 0.0318, 0.8769], ["O", 0.8384, 0.8058, 0.7213], ["O", 0.1866, 0.8578, 0.6332], ["O", 0.0173, 0.89, 0.8663], ["O", 0.4982, 0.4964, 0.6353], ["Lu", 0.5379, 0.9265, 0.8168], ["O", 0.4815, 0.8713, 0.8659], ["O", 0.0182, 0.5244, 0.6361], ["Lu", 0.9986, 0.707, 0.8417], ["O", 0.1635, 0.9669, 0.9123], ["O", 0.1553, 0.4617, 0.8], ["O", 0.1583, 0.3336, 0.6345], ["Lu", 0.1822, 0.4939, 0.6633], ["O", 0.8961, 0.6016, 0.8887], ["O", 0.8224, 0.666, 0.6358], ["Lu", 0.7887, 0.9812, 0.9272], ["O", 0.1857, 0.578, 0.8469], ["Lu", 0.0314, 0.3191, 0.8358], ["P", 0.0769, 0.044, 0.8054], ["Lu", 0.6991, 0.8813, 0.7331], ["O", 0.8679, 0.1886, 0.8029], ["O", 0.9953, 0.5092, 0.9632], ["P", 0.8437, 0.0785, 0.7799], ["O", 0.8159, 0.3473, 0.9053], ["P", 0.6875, 0.6799, 0.9519], ["O", 0.9842, 0.7825, 0.6838], ["P", 0.318, 0.6976, 0.7264], ["O", 0.2895, 0.0501, 0.8622], ["P", 0.3261, 0.9836, 0.6475], ["O", 0.1719, 0.7903, 0.8778], ["O", 0.8959, 0.4307, 0.834], ["Lu", 0.8433, 0.5398, 0.6723], ["O", 0.5192, 0.0831, 0.9008], ["O", 0.3387, 0.1283, 0.6356], ["O", 0.1552, 0.3259, 0.9621], ["P", 0.3386, 0.3775, 0.8772], ["Lu", 0.0727, 0.699, 0.9263], ["Lu", 0.3141, 0.6676, 0.8858], ["O", 0.2861, 0.7716, 0.7503], ["O", 0.5741, 0.6617, 0.7559], ["Lu", 0.1547, 0.148, 0.9338], ["O", 0.7408, 0.956, 0.6901], ["O", 0.1285, 0.5429, 0.9114], ["O", 0.7245, 0.7335, 0.9216], ["P", 0.1646, 0.9344, 0.8796], ["O", 0.3575, 0.6968, 0.9652], ["O", 0.6323, 0.113, 0.6718], ["P", 0.5156, 0.5233, 0.6698], ["O", 0.3415, 0.2889, 0.9047], ["O", 0.8188, 0.1472, 0.9625], ["O", 0.6105, 0.4625, 0.6798], ["O", 0.6508, 0.4474, 0.9129], ["O", 0.8131, 0.6635, 0.9658], ["Lu", 0.2076, 0.885, 0.7764], ["O", 0.6711, 0.8624, 0.6333], ["O", 0.4036, 0.3449, 0.8506], ["O", 0.1421, 0.6977, 0.8057], ["O", 0.3144, 0.5574, 0.7419], ["Lu", 0.5375, 0.8732, 0.6688], ["O", 0.4735, 0.7976, 0.7151], ["O", 0.0765, 0.8434, 0.7378], ["O", 0.598, 0.6871, 0.6752], ["Lu", 0.504, 0.2362, 0.9284], ["O", 0.4573, 0.9759, 0.6313], ["Lu", 0.8367, 0.8577, 0.6656], ["O", 0.3628, 0.4612, 0.6815], ["O", 0.9908, 0.9953, 0.6349], ["O", 0.684, 0.3873, 0.8635], ["O", 0.144, 0.8208, 0.9655], ["O", 0.2141, 0.6334, 0.7012], ["P", 0.951, 0.7552, 0.7175], ["O", 0.3095, 0.8161, 0.9237], ["O", 0.4177, 0.5392, 0.8851], ["O", 0.6858, 0.8124, 0.9683], ["P", 0.7672, 0.4498, 0.8936], ["O", 0.3826, 0.7037, 0.8084], ["O", 0.3368, 0.1751, 0.9631], ["P", 0.4277, 0.5321, 0.7598], ["O", 0.7855, 0.5838, 0.8258], ["O", 0.5435, 0.5435, 0.9629], ["Lu", 0.9871, 0.3455, 0.9317], ["O", 0.701, 0.3228, 0.6365], ["O", 0.8294, 0.1776, 0.6345], ["Lu", 0.4228, 0.1741, 0.8267], ["O", 0.9851, 0.158, 0.9146], ["O", 0.3412, 0.671, 0.6365], ["O", 0.6478, 0.3099, 0.9642], ["O", 0.8689, 0.3464, 0.6771], ["O", 0.1805, 0.3369, 0.8709], ["O", 0.8306, 0.107, 0.7481], ["P", 0.425, 0.8338, 0.9446], ["O", 0.883, 0.5908, 0.7191], ["O", 0.9856, 0.9943, 0.9634], ["O", 0.5983, 0.1113, 0.8476]]}, "definitions": "The barrier for holes is the channel's valence edge less the insulator's, and that for electrons is the insulator's conduction edge less the channel's. By our own rule, the glass's valence edge passes over one filled level for every 20 anions, which in oxides usually puts it 0.2 to 0.7 eV under the highest, and with nitrogen can put it further. Its conduction edge passes over up to as many empty levels that are spread over fewer than ten atoms.", "run_times": ["r²SCAN and HSE06 on the channel's crystal (8 atoms): 8 s on 16 vCPUs (Intel Xeon).", "melt, quench and vibrations of the glass with PET-MAD, 6 runs (108 atoms): 1,271 to 2,222 s each on 4 vCPUs (AMD EPYC, Intel Xeon).", "r²SCAN relaxation of the glass in the DFT code, 6 runs (108 atoms): 441 to 1,152 s each on 16 vCPUs (AMD EPYC, Intel Xeon).", "levels of the glass in the DFT code, once with HSE06 and twice with dielectric-dependent PBE0, 6 runs (108 atoms): 359 to 1,493 s each on 16 vCPUs (AMD EPYC, Intel Xeon).", "melt and quench of the insulator on the channel with PET-MAD, 10 runs (276 atoms): 870 to 1,468 s each on 16 vCPUs (AMD EPYC, Intel Xeon).", "r²SCAN relaxation of the stack in the DFT code, 10 runs (372 atoms): 247 to 633 s each on 16 vCPUs (AMD EPYC, Intel Xeon)."]}